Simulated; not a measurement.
{"step": "Ti(CH3CH(CH2)CH3)Br3* → TiBr3* + CH3CH(CH2)CH3*", "abbreviations": {"CH3CH(CH2)CH3": "isobutyl, C4H9"}, "face": "Al₃Ti(110)", "about": "Part of a network of reactions for the thermal atomic layer deposition of Al3Ti on itself. The slab was cut from the crystal at rev-vdW-DF2's lattice (a = 3.833, c = 8.610 Å), and is 8.1 Å thick, with its lowest 57% of atoms held and Al outermost. In rev-vdW-DF2 it had the lowest surface energy of 23 endings of 9 low-index faces that aren't polar, each in its smallest cell, at chemical potentials midway between those of the film's equilibria with its two neighbouring solids. In rev-vdW-DF2's tests of this slab with Cl, CO and an adatom, a finer k-mesh than the energies' moved an energy of adsorption by up to 0.03 eV (1.9%), a wider cell (where the site was the same) by 0.007 eV (0.5%), and more held layers by 0.07 eV (4.5%), where the percentages are of those energies' mean size.", "method": "Plane-wave PAW DFT in our DFT code. rev-vdW-DF2 made the structures and vibrations, from starts that learned potentials proposed, and r²SCAN+rVV10, optB88-vdW and RPBE are single points on those structures. optB88-vdW is close kin to rev-vdW-DF2, so their agreement shows little, and RPBE has no dispersion, so it binds large fragments too weakly. A star marks what is adsorbed. Each fragment is alone in its cell on a clean face, where a film that grows is crowded and rough. Energies are electronic, with no zero-point energy unless they say so. The slab is Al66Ti18, with its lowest 48 atoms held, in a cell of 1.40 nm² by 27.5 Å, with a dipole correction. Its k-mesh is 2×2 shifted for structures and 3×3 shifted for energies, which are extrapolated from a Gaussian smearing of 0.2 eV. Each energy had a search for lower electronic states. rev-vdW-DF2's also tested for a magnet, and the other methods have spin only where it found one. Wavenumbers are with the slab held still, so by the reduced mass the stretch of a bond to one of its atoms is too low, by up to about half where that atom is much the lighter. Reactants and products are each at their lowest found, and apart, from runs that aren't among those timed here. Atoms count as bonded within 1.22 times the sum of their covalent radii plus 0.1 Å, and hollows of different stacking aren't told apart.", "search": "The learned potential PET-MAD began 18 scans and 40 guesses with the bonds half made, and refined the lowest, which it also tried at 24 other places. Another learned potential climbed from 32 copies of the lowest tops. DFT tried 4 of the lowest paths, and a lower one may exist. Moves between sites and conformers are taken to be faster than the step. One calculator jumped between all these structures, which is the likely cause of any warning on its trajectory's energy.", "known_errors": ["Against 15 barriers of small molecules on Ru, Rh, Ir and NiAl, derived from measurements (three are those of functionals that match molecular beams, one of them RPBE), the mean absolute error was 0.41 eV (46% of the mean size) in rev-vdW-DF2, 0.50 (55%) in r²SCAN+rVV10, 0.35 (39%) in optB88-vdW and 0.16 (18%) in RPBE. On average rev-vdW-DF2 put the 7 from the gas 0.56 eV (77%) too low, the 5 splittings on the surface 0.29 eV (31%) too low and the 3 recombinations 0.28 eV (22%) too high. In rev-vdW-DF2, 29 differences between them of over 0.2 eV (0.87 on average) were 58% off, and 86% had the right sign. So rev-vdW-DF2 missed our pass mark (0.2 eV and 25%, with differences under 50% off and 85% right in sign). RPBE met it. Trends between faces are barely tested. No measured case had a halogen, a precursor or a large ligand, or was on Mo or a silicide.", "In all 26 whole reactions that were checked against tabulated enthalpies (of metal halides, carbonyls and RuO₄), all four methods put the way from the gaseous precursor to the film too far uphill, by a mean 1.6 to 1.9 eV a molecule (47% to 57% of the mean size). Their spread doesn't show this error, and how it's shared among the steps is unknown.", "A random 162 steps were searched again on PET-MAD alone, about three times as hard and from another seed. In rev-vdW-DF2 its top was over 0.1 eV lower (about 14% of a typical barrier) in 24, and that much higher in 11. Only 10 of the lower ones were converged saddles that lead to the products, and those were at most 0.5 eV lower.", "As a test of the program alone, VASP made r²SCAN+rVV10 single points on the same structures for 1099 steps of smaller fragments without spin. Its barriers differed from our DFT code's by a mean 0.004 eV (0.6% of their mean size), and by at most 0.03."], "outcome": "The top is a saddle that was converged on DFT's forces, with a negative curvature along its mode. DFT relaxations from its two sides gave the structures before and after it. Those could stop at 0.05 eV/Å, so either may be a shelf and no true minimum.", "top_above_the_reactants_eV": {"rev-vdW-DF2": 0.41, "r²SCAN+rVV10": 0.45, "optB88-vdW": 0.39, "RPBE": 0.31, "range": "0.14 eV, 36% of their mean size (0.06 eV without RPBE)"}, "reaction_energy_eV": {"rev-vdW-DF2": 0.15, "r²SCAN+rVV10": 0.08, "optB88-vdW": 0.12, "RPBE": -0.23, "range": "0.38 eV, 262% of their mean size (0.07 eV without RPBE)", "signs": "differ, but only by RPBE's"}, "rates": {"about": "By transition-state theory, at kT/h over the highest in free energy of the top and the two sides, with no tunnelling, diffusion or count of equivalent paths. Where two fragments meet, a constant is per site, and is to be multiplied by both coverages. The adsorbate's atoms vibrate harmonically on a rigid slab, with imaginary modes and those under 50 cm⁻¹ raised to that, which understates the entropy of what is loosely bound.", "°C": [200, 300, 400], "forward": {"rev-vdW-DF2_zero_point_change_to_the_top_eV": -0.01, "rev-vdW-DF2_prefactor_over_the_top_at_300_°C_per_s": "5.6e+12", "log10_rate_constant_per_s": {"rev-vdW-DF2": [8.4, 9.2, 9.7], "r²SCAN+rVV10": [8.0, 8.8, 9.4], "optB88-vdW": [8.6, 9.3, 9.9], "RPBE": [9.5, 10.1, 10.5], "range": [1.5, 1.3, 1.1], "range_without_RPBE": [0.6, 0.5, 0.5]}}, "backward": {"rev-vdW-DF2_zero_point_change_to_the_top_eV": 0.02, "rev-vdW-DF2_prefactor_over_the_top_at_300_°C_per_s": "3.3e+11", "log10_rate_constant_per_s": {"rev-vdW-DF2": [8.5, 9.0, 9.4], "r²SCAN+rVV10": [7.3, 8.0, 8.5], "optB88-vdW": [8.4, 8.9, 9.3], "RPBE": [5.5, 6.6, 7.3], "range": [3.0, 2.4, 2.1], "range_without_RPBE": [1.2, 1.0, 0.9]}}}, "in_rev-vdW-DF2": {"apart": {"Ti(CH3CH(CH2)CH3)Br3*": "Ti to 4 Al and 1 Ti; Br to 1 Al (×3); C to 1 Al", "TiBr3*": "Ti to 4 Al and 1 Ti; Br to 1 Al (×3)", "CH3CH(CH2)CH3*": "C to 1 Al"}, "along_the_path": {"before": {"eV_against_the_top_on_the_structures_mesh": -0.07, "parting_Ti1–C5_Å": 2.46, "bonded": "Ti to 4 Al and 1 Ti; Br to 1 Al (×3); C to 1 Al"}, "top": {"eV_against_the_top_on_the_structures_mesh": 0.0, "parting_Ti1–C5_Å": 3.1, "bonded": "Ti to 4 Al and 1 Ti; Br to 1 Al (×3); C to 1 Al"}, "after": {"eV_against_the_top_on_the_structures_mesh": -0.03, "parting_Ti1–C5_Å": 3.67, "bonded": "Ti to 4 Al and 1 Ti; Br to 1 Al (×3); C to 1 Al"}}, "at_the_top": {"bonds_to_the_slab_Å": {"Ti1–Ti(s)": [2.71], "Ti1–Al(s)": [2.88, 2.94, 2.98, 3.02], "Br2–Al(s)": [2.59], "Br3–Al(s)": [2.49], "Br4–Al(s)": [2.62], "C5–Al(s)": [2.09]}, "own_bonds_Å": {"Ti1–Br2": 2.56, "Ti1–Br3": 2.65, "Ti1–Br4": 2.54, "C5–C8": 1.53, "C8–C10": 1.53, "C8–C14": 1.53}, "bader_charge_e": -1.63, "bader_charges_e": {"Ti1": 1.09, "Br2": -0.68, "Br3": -0.71, "Br4": -0.67, "C5": -0.66, "C8": 0.09, "C10": 0.01, "C14": 0.02}, "work_function_eV": {"clean": 4.3, "with_it": 4.36}, "d_band_centre_of_the_bonded_atoms_when_clean_eV": 1.23, "largest_move_of_a_slab_atom_Å": 0.24, "wavenumbers_cm-1": "48i 32 43 48 50 86 92 97 108 115 118 128 132 159 191 216 220 245 268 286 377 403 500 618 810 897 929 940 982 1039 1133 1145 1187 1284 1303 1341 1359 1379 1428 1435 1445 1452 2849 2873 2914 2929 2968 2987 2990 2998 3005", "structure_Å": "Ti1 0.00 0.00 1.52; Br2 1.77 -1.55 2.52; Br3 1.50 1.93 2.54; Br4 -1.93 1.35 2.45; C5 -1.38 -2.68 2.25; H6 -2.02 -3.56 2.00; H7 -0.38 -3.10 2.44; C8 -1.96 -2.05 3.52; H9 -1.43 -1.11 3.76; C10 -3.45 -1.75 3.37; H11 -3.86 -1.29 4.27; H12 -3.64 -1.05 2.53; H13 -4.01 -2.68 3.17; C14 -1.73 -3.00 4.71; H15 -2.14 -2.57 5.64; H16 -2.22 -3.97 4.53; H17 -0.66 -3.18 4.87; Ti(s) -0.01 0.04 -1.20; Al(s) -1.43 -2.14 0.23; Al(s) 1.36 2.22 0.07; Al(s) 1.38 -2.12 0.02; Al(s) -1.42 2.20 0.03"}}, "doubts": ["Some of these results are doubtful; see the notes after them."], "notes_on_the_results": {"doubts": ["TiBr3* has a moment in r²SCAN+rVV10 that differs from rev-vdW-DF2's by over 2 μB, so that energy may include the slab's own magnetism.", "TiBr3* had the program's warning on its electronic state: unconfirmed state."]}, "run_times": ["a search for a fragment's poses with the learned potential PET-MAD (101 atoms): 785 s on 16 vCPUs (AMD EPYC).", "a search for a step's saddles with the learned potential PET-MAD (101 atoms): 684 s on 16 vCPUs (Intel Xeon).", "rev-vdW-DF2 search for a saddle and its ends in our DFT code, with the learned potential PET-MAD choosing the steps, 2 runs (101 atoms): 539 to 1,321 s each on 16 vCPUs (AMD EPYC).", "rev-vdW-DF2 relaxation of a slab in our DFT code (84 atoms): 22 s on 16 vCPUs (AMD EPYC).", "rev-vdW-DF2 single point on a slab in our DFT code, with a search for lower electronic states, 2 runs (84 atoms): 15 to 220 s each on 16 vCPUs (AMD EPYC).", "r²SCAN+rVV10 single point on a slab in our DFT code, with a search for lower electronic states, 2 runs (84 to 101 atoms): 85 to 254 s each on 16 vCPUs (AMD EPYC, Intel Xeon).", "optB88-vdW single point on a slab in our DFT code, with a search for lower electronic states, 2 runs (84 to 101 atoms): 29 to 109 s each on 16 vCPUs (AMD EPYC, Intel Xeon).", "RPBE single point on a slab in our DFT code, with a search for lower electronic states, 2 runs (84 to 101 atoms): 21 to 108 s each on 16 vCPUs (AMD EPYC, Intel Xeon).", "searches for saddles and their ends with a learned potential, and not DFT (101 atoms): 45 s on one shared H100.", "rev-vdW-DF2 single point on a slab in our DFT code, with a search for lower electronic states (101 atoms): 307 s on 32 vCPUs (Intel Xeon).", "rev-vdW-DF2 force constants of an adsorbate by finite differences in our DFT code, 3 runs (101 atoms): 608 to 2,979 s each on 16 vCPUs (AMD EPYC, Intel Xeon)."]}